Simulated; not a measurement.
{"formula": "RbKZnSn", "space_group": "P2_1/m", "property": "Mössbauer parameters", "of": {"nucleus": "119Sn"}, "method": {"name": "r²SCAN", "program": "dft", "known_error": "In our tests its isomer shifts missed 27 measured ones by 0.12 mm/s on average, and its splittings were typically a quarter off, and too large for tin(II)."}, "notes": ["The parameters are for atoms at rest. Velocities are for the γ ray of 23.87 keV. The splitting has the sign of eQVzz, for the excited level's tabulated quadrupole moment Q of −132 mb (Stone, IAEA, INDC(NDS)-0833, 2021).", "The isomer shift is against CaSnO₃ or SnO₂, from the density at the nucleus by a straight line that is fitted to the measured shifts of 27 sites. How well it ranks similar crystals hasn't been tested.", "Spin–orbit coupling is left out, which can move the gradients at and beside Sn. In our tests it moved some heavy elements' by next to nothing, and Bi's in Bi₂Se₃ by over half.", "Where the asymmetry is near 1, the signs and Vzz's axis say little."], "values": {"sites": {"Sn": {"isomer_shift_mm_per_s": 1.98, "quadrupole_splitting_mm_per_s": 0.19, "Vzz_1e21_V_per_m2": -1.98, "asymmetry": 0.95, "Vzz_axis": "at 72° to its shortest bond (to Zn)"}}}, "structure": {"cell": {"a": 6.682, "b": 6.474, "c": 7.239, "beta": 107.27}, "sites": [["Rb", "2e", 0.4608, 0.25, 0.8252], ["K", "2e", 0.8074, 0.25, 0.4991], ["Zn", "2a", 0, 0, 0], ["Sn", "2e", 0.2255, 0.25, 0.2565]], "relaxed_in": "r²SCAN", "starting_structure": "a calculated one from the Open Quantum Materials Database"}, "ground_state": {"method": "r²SCAN", "program": "dft", "energy_above_hull_meV_per_atom": 0, "magnetic_order": "none"}, "notes_on_the_results": {"notes": ["By Löwdin's projections, Sn's valence shell holds 1.70 s and 4.06 p electrons, of which the p orbital along the axis of Vzz holds 1.43 electrons, and the two across it 1.32 each on average. These counts move charge from anions to cations, so they compare only between sites with like neighbours, and to about 0.03 electron. In our tests an imbalance of under 0.2 electron followed the gradient poorly. In a few test crystals an s electron was worth about +3.6 mm/s of shift, and a p electron −0.4.", "The remaining notes are on the crystal's structure and ground state.", "At its size, the gap in r²SCAN is typically 20 to 40% too narrow, by our tests, and can be under half the real one."]}, "run_times": {"this_property": ["r²SCAN single point with electric field gradients (8 atoms, 150 k-points): 23 s on 4 vCPUs (Intel Xeon).", "r²SCAN single point (8 atoms, 150 k-points): 34 s on 4 vCPUs (Intel Xeon).", "Together these used 3.8 vCPU-minutes."]}}